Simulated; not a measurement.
{"formula": "KNa2BS3", "space_group": "Pmmn", "property": "refractive index and optical absorption", "method": {"name": "r²SCAN+rVV10 by independent particles, moved to HSE06's gap, without excitons, local fields, phonons or spin–orbit coupling", "program": "dft", "known_error": "In our tests on 54 crystals with direct gaps over 1.2 eV, it missed the refractive index measured below the gap by 3% on average, while Abbe numbers were about a quarter too high, and absorption near the edge was often only half the measured."}, "notes": ["Local fields, which are strong in a molecule or a molecular ion, would lower the index most along its bonds, and can halve the birefringence.", "The onsets share the error of HSE06's gap. In our tests on 150 semiconductors to which it gave 1 to 4 eV, HSE06 missed the measured gap by 0.3 eV on average, and was up to about 1 eV too narrow in ionic ones.", "Coordinates of k are in the reciprocal axes of the conventional cell.", "The remaining notes are on the crystal's structure and ground state.", "The gap in r²SCAN+rVV10 is typically 20 to 30% too narrow, by our tests."], "structure": {"origin_choice": 2, "cell": {"a": 6.79, "b": 7.239, "c": 6.785}, "sites": [["K", "2a", 0.25, 0.25, 0.0513], ["Na", "4e", 0.25, 0.5324, 0.6134], ["B", "2b", 0.25, 0.75, 0.2135], ["S", "2b", 0.25, 0.75, 0.9461], ["S", "4f", 0.5194, 0.25, 0.6467]], "relaxed_in": "r²SCAN+rVV10", "starting_structure": "a calculated one, made by putting other elements into a structure from the Materials Project or the Crystallography Open Database and relaxing it with the learned potential PET-OMat"}, "values": {"refractive_index_at_long_wavelengths": 1.85, "electronic_permittivity": 3.44, "refractive_index_at_589_nm": 1.91, "refractive_index_at_589_nm_by_polarisation": {"along a": 1.97, "along b": 1.76, "along c": 2.0}, "birefringence_at_long_wavelengths": 0.208, "birefringence_at_589_nm": 0.244, "abbe_number": 20, "onset_of_direct_absorption_at_1_per_μm_eV": 4.36, "onset_above_band_gap_eV": 0.83, "onset_of_direct_absorption_at_10_per_μm_eV": 4.61, "direct_absorption_at_589_nm_per_μm": 0, "efficiency_of_an_ideal_solar_cell_0.5_μm_thick_by_direct_absorption_percent": 0.0}, "ground_state": {"method": "r²SCAN+rVV10", "program": "dft", "energy_above_hull_meV_per_atom": 34, "magnetic_order": "none"}, "notes_on_the_results": {"notes": ["Every transition is moved up by 0.68 eV, which makes the least direct gap 3.69 eV, as in HSE06. The band gap in HSE06 is 3.53 eV, and without phonons nothing is absorbed between the two.", "The transition across r²SCAN+rVV10's least direct gap, at the zone-boundary point k = (0, 0, 0.5), is forbidden or nearly so: its Kane energy 2|p|²/m is under 0.01 eV. The first transition at that point whose mean Kane energy is 1 eV or more lies 1.45 eV higher.", "Direct absorption that is under 1 per μm, but can still matter in a thick piece, begins at the least direct gap of 3.69 eV.", "Some polarisation reaches 1 per μm at 4.16 eV, and at 4.64 eV all of them do, a spread of 0.48 eV. By axis, it is first reached at 4.16 eV along a, 4.64 eV along b and 4.31 eV along c. In between, the strongest absorption falls back to 0.92 per μm, at 4.29 eV.", "Up to 11 eV, the mean ε₂, smoothed by 0.1 eV, has peaks of 4.9 at 5.3 eV, 5.1 at 7.8 eV and 5.2 at 9.9 eV."]}, "run_times": {"this_property": ["HSE06 single point with band energies (14 atoms, 36 k-points, bands at 5 k-points): 19 s on 16 vCPUs (Intel Xeon).", "r²SCAN+rVV10 single point with independent-particle optics (14 atoms, 54 k-points, 110 bands, k·p interpolation between the k-points): 2.2 min on 4 vCPUs (Intel Xeon).", "r²SCAN+rVV10 single point with independent-particle optics (14 atoms, 54 k-points, 1 k-point for the optics, 28 empty bands): 33 s on 4 vCPUs (Intel Xeon).", "Together these used 16 vCPU-minutes."]}}